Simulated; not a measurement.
{"formula": "Mg2TeI2", "space_group": "R-3m", "property": "effective masses", "method": {"name": "r²SCAN+rVV10 without spin–orbit coupling or phonons, as the bare bands' conductivity masses, averaged over each edge's carriers at 300 K", "program": "The DFT code and BoltzTraP2 26.3.1", "known_error": "In our tests against HSE06 with spin–orbit coupling, r²SCAN's mean masses were 8% off for the electrons of 12 semiconductors and 13% off for the holes of nine, which were mostly too light."}, "notes": ["A carrier's mass is the harmonic mean over directions.", "The distance to the next band is the least at one k-point, among the states within 0.1 eV of the edge.", "Spin–orbit coupling on its heavy atoms can change the masses markedly.", "Spin–orbit coupling splits a degenerate valence top, and can make the holes' density-of-states mass lighter.", "Values are capped at 50 mₑ. A heavier mass is only rough, and the interpolation's noise can make it far too light.", "Coordinates of k are in the reciprocal axes of the conventional cell.", "The remaining notes are on the crystal's structure and ground state.", "The gap in r²SCAN+rVV10 is typically 20 to 30% too narrow, by our tests.", "With spin–orbit coupling a gap in r²SCAN+rVV10 is usually too narrow, so it needn't be nearer the real one than the gap without."], "structure": {"cell": {"a": 4.17, "c": 30.85}, "sites": [["Mg", "6c", 0, 0, 0.3892], ["Te", "3a", 0, 0, 0], ["I", "6c", 0, 0, 0.2238]], "relaxed_in": "r²SCAN+rVV10", "starting_structure": "a calculated one, made by putting other elements into a structure from the Materials Project or the Crystallography Open Database and relaxing it with the learned potential PET-OMat"}, "values": {"electron_mass_mₑ": 0.38, "electron_masses_by_direction_mₑ": {"in the ab plane": 0.3, "along c": 0.93}, "electron_density_of_states_mass_mₑ": 0.93, "effective_density_of_conduction_states_at_300_K_per_cm3": 2.2e+19, "conduction_bottom_at": "zone-boundary point k = (0.5, 0, 0.5)", "distance_to_the_next_conduction_band_eV": 1.84, "hole_mass_mₑ": 1.1, "hole_masses_by_direction_mₑ": {"in the ab plane": 0.7, "along c": "over 50"}, "hole_density_of_states_mass_mₑ": 3.1, "effective_density_of_valence_states_at_300_K_per_cm3": 1.4e+20, "valence_top_at": "Γ", "distance_to_the_next_valence_band_eV": 0.0}, "ground_state": {"method": "r²SCAN+rVV10", "program": "dft", "energy_above_hull_meV_per_atom": 16, "magnetic_order": "none"}, "notes_on_the_results": {"notes": ["Holes, whose edge lies at Γ: 0.70 mₑ in the ab plane and 520 along c, with a harmonic mean of 1.05. Their density-of-states mass, with all bands and valleys, is 3.11 mₑ. Two bands meet at the edge, to within 5 meV."]}, "run_times": {"this_property": ["r²SCAN+rVV10 single point with band energies, 2 runs (5 atoms, 100 k-points): 6 s (bands at 49 k-points) and 16 s (bands at 190 k-points) on 4 vCPUs (Intel Xeon).", "r²SCAN+rVV10 single point with band energies, 4 runs (5 atoms, 100 k-points): from 6 s (bands at 320 k-points) to 11 s (bands at 255 k-points) on 16 vCPUs (Intel Xeon), summing to 31 s.", "BoltzTraP2, band interpolation and Boltzmann transport (5 atoms, 4 bands, 706 irreducible k-points): 34 s on 4 vCPUs (AMD EPYC).", "Together these used 12 vCPU-minutes."]}}